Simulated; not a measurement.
{"formula": "KLuBeTe3", "space_group": "Cmcm", "property": "relaxed structure and formation energy", "method": {"name": "r²SCAN+rVV10", "program": "dft"}, "notes": ["A learned potential took the relaxation's first steps, and DFT finished it. No distortion of lower symmetry was looked for, except any that an order of spins or orbitals brings, so the crystal may be unstable against one.", "The values with spin–orbit coupling rest on a further run, with no atom moved. All the others leave it out.", "The hull is built from a list of measured and predicted phases of these elements, in the same method. Most of those were relaxed by a learned potential and then loosely by DFT, which in a few left the potential's cell as it was.", "A label such as Te1 counts that element's sites, in the structure's order.", "The formation energy is relative to bcc K, hcp Lu (ferromagnetic in r²SCAN+rVV10, unlike the real metal; the moments lower that metal by about 25 meV per Lu atom), hcp Be and trigonal Te.", "Our list of phases has no other structure of this formula, so none was compared.", "The gap in r²SCAN+rVV10 is typically 20 to 30% too narrow, by our tests.", "With spin–orbit coupling a gap in r²SCAN+rVV10 is usually too narrow, so it needn't be nearer the real one than the gap without."], "structure": {"cell": {"a": 4.208, "b": 15.371, "c": 11.331}, "sites": [["K", "4c", 0, 0.2547, 0.25], ["Lu", "4a", 0, 0, 0], ["Be", "4c", 0, 0.5383, 0.25], ["Te", "4c", 0, 0.9379, 0.25], ["Te", "8f", 0, 0.3716, 0.5701]], "relaxed_in": "r²SCAN+rVV10", "before_relaxation": {"source": "a calculated one from the Open Quantum Materials Database", "space_group": "Cmcm", "cell": {"a": 4.224, "b": 15.976, "c": 11.456}, "sites": [["K", "4c", 0, 0.2541, 0.25], ["Lu", "4a", 0, 0, 0], ["Be", "4c", 0, 0.5347, 0.25], ["Te", "4c", 0, 0.9384, 0.25], ["Te", "8f", 0, 0.3767, 0.5731]]}}, "values": {"formation_energy_eV_per_atom": -1.161, "energy_above_hull_meV_per_atom": 42, "cohesive_energy_eV_per_atom": 3.98, "band_gap_eV": 1.6, "gap_is_direct": false, "least_direct_gap_eV": 1.76, "density_g_per_cm3": 5.49, "volume_Å3_per_atom": 30.54, "magnetic_order": "none", "formation_energy_with_spin_orbit_eV_per_atom": -1.151, "band_gap_with_spin_orbit_eV": 1.39, "least_direct_gap_with_spin_orbit_eV": 1.51, "dimensions_of_bonding": 3, "is_polar": false, "nearest_neighbours_Å": {"Be–Te": 2.46, "Lu–Te": 2.99, "K–Te": 3.51}, "neighbours": {"K": "8 Te (2 at 3.51, 4 at 3.52 and 2 at 4.05 Å) and 2 Be at 3.94 Å", "Lu": "6 Te at 2.99 Å [LuTe₆ octahedron]", "Be": "4 Te (2 at 2.46 and 2 at 2.61 Å) [BeTe₄ tetrahedron]", "Te1": "2 Be at 2.61 Å (107° apart), 2 Lu at 2.99 Å and 2 K at 3.51 Å", "Te2": "1 Be at 2.46 Å, 2 Lu at 2.99 Å and 3 K (2 at 3.52 and 1 at 4.05 Å)"}, "shortest_distances_of_other_pairs_Å": {"Lu–Be": 3.58}, "lowest_mixture_of_other_formulas": [{"formula": "KLuTe2", "space_group": "R-3m", "share_of_atoms": 0.667, "formation_energy_eV_per_atom": -1.574, "structure_is_by_analogy": true}, {"formula": "BeTe", "space_group": "F-43m", "share_of_atoms": 0.333, "formation_energy_eV_per_atom": -0.461, "structure_is_from": "the Materials Project"}], "energy_above_that_mixture_meV_per_atom": 42}, "notes_on_the_results": {"notes": ["Through its 6 Te, Lu shares edges with 2 Lu and 4 Be, and corners with 2 Lu (Lu–Te–Lu 143°). Through its 4 Te, Be shares edges with 4 Lu, and corners with 2 Be (Be–Te–Be 107°). That count leaves out K.", "No moments survive from a start with parallel spins.", "The band gap is indirect, from Γ to the zone-boundary point k = (0, 1, 0). The least direct gap lies at Γ. Here k is in the reciprocal axes of the conventional cell."], "on_the_method": {"known_error": "On compounds with a large volume per atom in our tests, it missed measured formation enthalpies by 0.06 eV per atom and volumes by 1.7% on average. Its competing phases and elements may have used any of our builds. Put on one zero, their energies agreed within 0.13 meV per atom in nine of ten, but about one magnetic run in fifty ended in another state."}}, "run_times": {"relaxation_and_ground_state": ["The learned potential PET-MAD, first guess at the structure, which DFT may not use (12 atoms): 19 s on 4 vCPUs (AMD EPYC).", "r²SCAN+rVV10 single point, 3 runs (12 atoms): from 18 s (120 k-points) to 27 s (24 k-points, spin-polarised) on 4 vCPUs (Intel Xeon), summing to 65 s.", "r²SCAN+rVV10 relaxation (12 atoms, 24 k-points, 6 steps): 27 s on 4 vCPUs (Intel Xeon).", "r²SCAN+rVV10 single point with band energies (12 atoms, 24 k-points, bands at 52 k-points): 11 s on 16 vCPUs (Intel Xeon).", "r²SCAN+rVV10 single point with band energies (12 atoms, 24 k-points, bands at 8 k-points): 14 s on 4 vCPUs (Intel Xeon).", "r²SCAN+rVV10+SOC single point with band energies, 2 runs (12 atoms, 20 k-points): 18 s (bands at 7 k-points) and 19 s (with a search for the band edges over many further k-points) on 16 vCPUs (Intel Xeon).", "Together these used 21 vCPU-minutes."]}}